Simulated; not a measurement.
{"formula": "DyCu(TeO3)2Cl", "space_group": "P2_1/c", "property": "magnetic ground state among collinear orders", "method": {"name": "r²SCAN", "program": "our DFT code", "known_error": "On insulators without a U in our tests, it told rightly whether a magnet has a net moment or is an antiferromagnet in 124 of 135, missed measured ordered moments by 0.4 μB on average, and gave an order to 9 of 22 that really have none. Its competing phases and elements may have used any of our builds. Put on one zero, their energies agreed within 0.13 meV per atom in nine of ten, but about one magnetic run in fifty ended in another state."}, "notes": ["The moments are spins alone, and a site's is that within a sphere whose radius is about 0.4 of its atom's shortest bond.", "A label such as O1 counts that element's sites, in the structure's order.", "Dy is calculated as trivalent, with its 4f electrons held in the core, so their moment and levels are left out. Its PAW file is pslibrary's, regenerated with an added f projector that was set by agreement with VASP.", "It has no run with spin–orbit coupling, since our DFT code can't add it with our PAW files that hold 4f electrons in the core, and we run VASP with it for magnetic cells of at most 48 atoms, where this one has 88.", "The ground state leaves out spin–orbit coupling, which may narrow its gap."], "caution": "Some of these results are doubtful; see the notes after them.", "values": {"magnetic_order_without_4f_moments": "antiferromagnetic", "kind_of_order_is_decided_in_this_method": true, "net_moment_without_4f_moments_μB_per_formula_unit": 0.0, "site_moments_without_4f_moments_μB": {"Cu": [0.68, -0.68], "O1": [0.07, -0.07], "O2": [0.07, -0.07], "O5": [0.06, -0.06], "O6": [0.07, -0.07]}, "list_of_orders": [{"order": "the ground state's order (spins opposed in all of the Cu–Cu pairs at 4.63 Å, all at 5.39 Å and none at 7.69 Å)", "energy_meV_per_magnetic_atom": -5.4}, {"order": "spins opposed in all of the Cu–Cu pairs at 4.63 Å, all at 5.39 Å and all at 7.69 Å", "energy_meV_per_magnetic_atom": -5.4}, {"order": "spins opposed in half of the Cu–Cu pairs at 4.63 Å, all at 5.39 Å and all at 7.69 Å", "energy_meV_per_magnetic_atom": -5.3}, {"order": "spins opposed in half of the Cu–Cu pairs at 4.63 Å, all at 5.39 Å and none at 7.69 Å", "energy_meV_per_magnetic_atom": -5.2}, {"order": "parallel spins", "energy_meV_per_magnetic_atom": 0}]}, "structure": {"cell": {"a": 5.386, "b": 14.906, "c": 9.142, "beta": 98.95}, "sites": [["Dy", "4e", 0.2455, 0.0873, 0.4744], ["Cu", "4e", 0.231, 0.225, 0.177], ["Te", "4e", 0.2491, 0.6515, 0.7783], ["Te", "4e", 0.2724, 0.5896, 0.2948], ["Cl", "4e", 0.2245, 0.1049, 0.9502], ["O", "4e", 0.002, 0.1751, 0.6041], ["O", "4e", 0.0253, 0.6775, 0.2223], ["O", "4e", 0.1296, 0.5178, 0.1362], ["O", "4e", 0.3753, 0.5444, 0.8718], ["O", "4e", 0.4688, 0.1405, 0.2952], ["O", "4e", 0.4877, 0.2125, 0.597]], "relaxed_in": "r²SCAN", "starting_structure": "a measured one from the Crystallography Open Database"}, "ground_state": {"method": "r²SCAN", "program": "our DFT code", "energy_above_hull_meV_per_atom": 0}, "notes_on_the_results": {"notes": ["By their coarse meshes of k-points, the list's energies can be several meV off.", "Spins are opposed in all of the Cu–Cu pairs at 4.63 Å and in all at 5.39 Å. The spins form (1 0 −2) layers 0.9 to 2.8 Å apart, two up and two down.", "This is the lowest state found from 14 collinear starts. The list's distances and energies, per Cu, are from rougher runs with fewer k-points, on the structure relaxed from parallel spins. With the full k-points, and relaxed only where that promised a gain, this state lies 5.4 meV per Cu below parallel spins. Relaxing this order promised next to no gain, so its structure is the one to which the parallel start relaxed. The list leaves out further states, from −5.2 up.", "Without a U, the gap in r²SCAN of a compound with moments on an open d shell can be several times too narrow."]}}